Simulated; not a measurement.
{"formula": "Pd8Sb2Se", "space_group": "C2/m", "property": "band gap", "method": {"name": "HSE06, without phonons or spin–orbit coupling, but for the values that name the coupling", "program": "dft", "known_error": "In our tests HSE06 closed several narrow gaps, of up to 0.3 eV, and an optical one of 0.75 eV. A zero can also be false where the real crystal has a lower symmetry."}, "notes": ["The calculation keeps the crystal's symmetry, so it could miss a gap that needs orbitals or charges to order, or atoms to pair."], "structure": {"cell": {"a": 14.586, "b": 4.33, "c": 6.24, "beta": 111.24}, "sites": [["Pd", "4i", 0.0952, 0, 0.4347], ["Pd", "4i", 0.1636, 0, 0.9402], ["Pd", "4i", 0.3075, 0, 0.7287], ["Pd", "4i", 0.4787, 0, 0.2169], ["Sb", "4i", 0.3217, 0, 0.322], ["Se", "2a", 0, 0, 0]], "relaxed_in": "r²SCAN", "starting_structure": "a calculated one from the Alexandria database"}, "values": {"band_gap_eV": 0.0, "band_gap_with_spin_orbit_eV": 0.0}, "ground_state": {"method": "r²SCAN", "program": "dft", "energy_above_hull_meV_per_atom": 58, "band_gap_eV": 0.0, "band_gap_with_spin_orbit_eV": 0.0, "magnetic_order": "none"}, "notes_on_the_results": {"notes": ["When HSE06 is made self-consistent with spin–orbit coupling, there is still no gap."]}, "run_times": {"this_property": ["HSE06 single point with band energies (11 atoms, 100 k-points, bands at 10 k-points): 1.7 min on 16 vCPUs (Intel Xeon).", "HSE06 single point (11 atoms, 100 k-points): 18 s on 16 vCPUs (AMD EPYC).", "r²SCAN+SOC single point with band energies (11 atoms, 160 k-points, with a search for the band edges over many further k-points): 24 s on 16 vCPUs (AMD EPYC).", "HSE06+SOC single point with band energies (11 atoms, 100 k-points, bands at 3 k-points): 6.9 min on 32 vCPUs (Intel Xeon).", "Together these used 4.3 vCPU-hours."]}}